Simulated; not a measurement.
{"material": "amorphous SiO₂/largely crystalline HfO₂ with an oxide layer of 50% Lu and 50% Tl", "family": "dipole layers between amorphous silica and largely crystalline hafnia", "design": {"dopant": "Tl", "codopant": "Lu", "share": 50}, "added_cations_1e14_per_cm2": {"Lu": 3.63, "Tl": 3.63}, "method": "Learned potentials made this structure. NEP89 quenched the two films, and PET-MAD relaxed them, and then, with every mass set to 25 u, melted the middle of the stack at 5000 K, held it at 3200 K for 4.5 ps, cooled it to 1400 K in 9 ps and then to 100 K, and relaxed it. r²SCAN at 500 eV (PAW, Γ point, dipole correction) then relaxed it for up to 12 steps, towards 0.12 eV/Å. Atoms tagged 0 stayed where the potentials put them, and those tagged 2 moved as one body. The undoped stacks' and crystalline oxides' values were calculated beforehand in the DFT code, with the same PAW files. A threshold shift is the vacuum step of a blank, which is the same stack with a layer of HfO₂, less this stack's.", "check_against_measurements": "This method missed its check: for six elements, differences between mean shifts were 0.32 V off, where 0.25 was allowed and predicting no change gives 0.44. That supports a large change's direction, and not its size. The other quantities are unchecked. No measured shift was compared for Lu. No measured shift was compared for Tl.", "limits": "There is no silicon channel, gate metal or fixed charge, and the layer was put at the interface by hand. The potentials have no explicit long-range electrostatics. PET-MAD's energies favour large dipoles more than r²SCAN's do, so it probably exaggerates differences between layers. The slab's free faces can set its gap. The melt's height is fixed by an assumed volume for each oxide, which the added thickness mostly repeats.", "note": "This is one small glass. Its step scatters from glass to glass by 0.6 to 1.2 V, depending on the layer, so only the mean of many is a prediction. A state's shares are as the DFT code divides it among the atoms, and another division would give other shares.", "zero_of_the_shifts": "The blank only adds HfO₂ to HfO₂, which should shift nothing, yet its vacuum step lies 0.26 ± 0.05 V from that of the stack with no layer, for an unknown cause. So the zero of these shifts is unsure by about that much, and those from the blank were mostly more negative than the measured ones.", "threshold_shift_of_all_cells_V": {"mean": -0.734, "standard_error": 0.084, "cells": 125, "mean_from_the_stack_with_no_layer": -0.454}, "r2SCAN": {"vacuum_step_hafnia_less_silica_eV": -1.018, "slab_gap_eV": 3.366, "highest_filled_state_shares": {"O": 0.93, "Si": 0.05, "Hf": 0.0, "Tl": 0.01, "Lu": 0.0}, "lowest_empty_state_shares": {"O": 0.36, "Si": 0.01, "Hf": 0.08, "Tl": 0.53, "Lu": 0.01}, "threshold_shift_V": -0.773, "largest_force_left_eV_per_angstrom": 0.099, "dopants": {"Lu": {"effective_coordination_number": 5.1, "oxygen_bond_angstrom": 2.213, "share_of_its_oxygens_on_Si": 0.72, "share_of_its_oxygens_on_Hf": 0.39}, "Tl": {"effective_coordination_number": 3.38, "oxygen_bond_angstrom": 2.722, "share_of_its_oxygens_on_Si": 0.5, "share_of_its_oxygens_on_Hf": 0.69}}, "Si_O_Si_bridges": 38, "oxygens_on_one_Si": 18, "O_O_bonds": 0}, "structure_from_the_learned_potentials": {"cell_angstrom": [10.5, 10.5, 29.0], "elements": "O O Si O Si O Si O O O O Si O Si O O Si O O O O O O Si O O O O Si O O O Si Si Si O O Si O O Si O Si O O Si Si O O Si O Si Si O Si Si O O O O O O O O O O O Si O O Si Si Hf O O Hf O Hf Hf O O O O O O Hf O Hf O O O O O Hf Hf O Hf Hf O O Hf Hf O O Hf Hf Hf O O Hf O Hf O O O O O O Hf Hf O O O Hf O Hf O O O O O O O O O O O O Hf O O O Hf Hf O O Tl Lu Lu O Tl Lu O Lu O Tl O O O Tl", "tags": "1110001100010010101011111100111101111010010011000101000010111001101101012222221122122222112122221221112112112121112222121212112111211111211211211111111111111111", "positions_angstrom": [[6.914, 2.537, 10.253], [3.077, 5.786, 9.701], [0.06, 5.646, 11.788], [10.055, 2.446, 8.905], [4.059, 4.326, 5.955], [10.076, 6.903, 7.747], [2.957, 6.562, 11.12], [8.961, 0.387, 10.083], [9.13, 8.247, 5.868], [6.52, 6.773, 7.71], [8.006, 0.011, 5.8], [4.399, 8.984, 10.374], [5.602, 4.932, 5.889], [1.937, 6.441, 5.647], [1.042, 7.717, 9.674], [5.473, 0.71, 6.538], [5.849, 6.379, 11.115], [7.048, 4.171, 7.942], [8.582, 2.453, 12.693], [9.766, 10.467, 7.653], [8.314, 9.253, 11.93], [5.468, 7.695, 9.926], [3.747, 9.513, 8.972], [2.538, 0.05, 8.738], [4.696, 3.619, 9.456], [9.553, 6.916, 12.134], [3.003, 5.303, 5.109], [2.064, 6.485, 7.272], [10.16, 2.863, 12.705], [7.875, 1.791, 15.358], [10.403, 4.838, 10.362], [6.375, 3.363, 13.896], [3.913, 1.186, 6.382], [8.169, 7.819, 12.589], [6.351, 3.787, 9.455], [5.278, 10.095, 11.039], [4.406, 6.08, 11.807], [9.46, 9.825, 6.163], [6.522, 5.213, 10.288], [7.665, 1.368, 7.995], [1.809, 9.397, 5.904], [8.066, 7.93, 9.671], [6.841, 5.403, 6.886], [6.835, 9.361, 7.914], [6.82, 6.972, 12.226], [0.454, 3.325, 9.926], [6.793, 7.977, 8.769], [0.389, 10.054, 5.379], [3.007, 0.001, 5.672], [2.893, 2.503, 16.839], [3.948, 2.685, 5.663], [3.314, 4.326, 9.008], [1.074, 7.456, 8.108], [0.328, 6.162, 5.342], [9.141, 1.09, 8.669], [9.542, 6.713, 6.22], [0.438, 10.112, 12.406], [3.537, 4.511, 7.436], [1.969, 3.475, 9.357], [1.419, 2.524, 16.26], [10.287, 4.496, 12.955], [3.166, 1.264, 7.827], [1.465, 8.93, 7.467], [0.44, 2.531, 11.34], [3.244, 8.182, 11.171], [2.218, 7.992, 5.142], [0.313, 1.98, 13.883], [7.397, 2.162, 13.815], [8.254, 5.712, 6.107], [1.33, 0.178, 9.676], [6.946, 0.243, 7.044], [0.48, 0.243, 13.866], [9.972, 8.797, 23.454], [2.969, 2.3, 21.885], [8.218, 4.704, 23.88], [8.221, 0.89, 22.365], [9.967, 2.302, 21.882], [4.72, 0.89, 22.368], [4.751, 5.263, 18.392], [8.216, 1.104, 20.268], [2.969, 7.547, 21.868], [1.221, 9.942, 23.886], [5.71, 9.97, 15.975], [8.224, 9.946, 23.886], [9.971, 5.02, 22.066], [6.471, 8.798, 23.458], [6.469, 10.274, 22.076], [1.222, 6.135, 22.348], [2.905, 3.761, 17.965], [8.235, 3.562, 19.818], [4.717, 9.945, 23.891], [1.102, 8.765, 19.519], [9.976, 7.548, 21.866], [2.971, 3.553, 23.466], [6.47, 3.556, 23.462], [8.218, 2.26, 23.837], [2.972, 2.33, 19.799], [9.969, 3.554, 23.464], [9.972, 10.274, 22.07], [1.298, 3.647, 20.053], [4.882, 10.424, 17.714], [8.245, 4.944, 18.355], [4.722, 2.258, 23.842], [3.186, 1.267, 17.94], [6.675, 7.643, 19.758], [1.221, 0.889, 22.364], [10.031, 2.344, 19.743], [1.215, 6.301, 20.25], [1.22, 7.499, 23.824], [10.05, 7.607, 19.786], [1.221, 4.698, 23.882], [1.235, 5.007, 18.652], [10.165, 3.749, 18.13], [3.639, 8.98, 18.295], [6.471, 5.021, 22.06], [8.223, 7.505, 23.819], [6.466, 2.3, 21.881], [2.972, 5.018, 22.068], [2.839, 7.796, 19.64], [8.221, 6.138, 22.346], [6.864, 0.681, 13.365], [4.722, 4.702, 23.882], [8.485, 8.835, 19.686], [2.97, 8.796, 23.456], [1.227, 1.182, 20.224], [8.008, 10.444, 18.544], [1.216, 2.255, 23.839], [4.767, 6.712, 20.077], [7.983, 8.077, 14.206], [6.46, 1.287, 18.137], [6.472, 7.551, 21.867], [2.849, 6.288, 18.279], [8.313, 9.45, 16.862], [6.173, 9.36, 18.879], [10.032, 6.289, 18.208], [6.364, 3.897, 18.167], [4.724, 7.504, 23.819], [9.582, 1.221, 18.036], [6.339, 2.552, 19.763], [2.97, 10.272, 22.072], [8.268, 6.319, 20.222], [4.692, 1.17, 20.218], [4.721, 6.137, 22.347], [7.69, 9.942, 15.092], [4.212, 2.44, 15.926], [9.668, 10.398, 14.78], [9.659, 6.394, 15.418], [10.215, 9.226, 10.666], [7.154, 0.6, 11.214], [8.335, 4.344, 16.401], [4.588, 7.283, 15.088], [6.093, 3.568, 15.98], [1.626, 6.15, 11.955], [9.795, 2.491, 16.318], [1.835, 10.422, 14.675], [3.749, 1.073, 13.633], [4.599, 3.746, 19.888], [4.896, 5.268, 16.403], [6.626, 6.382, 18.232], [1.011, 9.468, 16.746]]}, "structure_after_r2SCAN": {"cell_angstrom": [10.5, 10.5, 29.0], "elements": "O O Si O Si O Si O O O O Si O Si O O Si O O O O O O Si O O O O Si O O O Si Si Si O O Si O O Si O Si O O Si Si O O Si O Si Si O Si Si O O O O O O O O O O O Si O O Si Si Hf O O Hf O Hf Hf O O O O O O Hf O Hf O O O O O Hf Hf O Hf Hf O O Hf Hf O O Hf Hf Hf O O Hf O Hf O O O O O O Hf Hf O O O Hf O Hf O O O O O O O O O O O O Hf O O O Hf Hf O O Tl Lu Lu O Tl Lu O Lu O Tl O O O Tl", "tags": "1110001100010010101011111100111101111010010011000101000010111001101101012222221122122222112122221221112112112121112222121212112111211111211211211111111111111111", "positions_angstrom": [[6.972, 2.512, 10.288], [3.148, 5.741, 9.733], [0.193, 5.509, 11.839], [10.055, 2.446, 8.905], [4.059, 4.326, 5.955], [10.076, 6.903, 7.747], [3.066, 6.506, 11.159], [8.998, 0.362, 10.078], [9.13, 8.247, 5.868], [6.52, 6.773, 7.71], [8.006, 0.011, 5.8], [4.453, 8.962, 10.444], [5.602, 4.932, 5.889], [1.937, 6.441, 5.647], [1.082, 7.708, 9.669], [5.473, 0.71, 6.538], [5.955, 6.383, 11.12], [7.048, 4.171, 7.942], [8.972, 2.156, 12.683], [9.766, 10.467, 7.653], [8.561, 9.169, 11.997], [5.488, 7.677, 9.934], [3.804, 9.563, 9.062], [2.583, 0.058, 8.756], [4.752, 3.583, 9.443], [9.645, 6.72, 12.2], [3.003, 5.303, 5.109], [2.064, 6.485, 7.272], [10.506, 2.701, 12.718], [8.491, 1.588, 15.403], [10.49, 4.74, 10.406], [7.017, 3.296, 14.055], [3.913, 1.186, 6.382], [8.343, 7.716, 12.611], [6.407, 3.763, 9.474], [5.371, 10.028, 11.144], [4.522, 6.054, 11.828], [9.46, 9.825, 6.163], [6.586, 5.191, 10.301], [7.665, 1.368, 7.995], [1.809, 9.397, 5.904], [8.041, 7.916, 9.697], [6.841, 5.403, 6.886], [6.835, 9.361, 7.914], [6.921, 6.994, 12.235], [0.543, 3.254, 9.913], [6.793, 7.977, 8.769], [0.389, 10.054, 5.379], [3.007, 0.001, 5.672], [3.661, 2.249, 16.944], [3.948, 2.685, 5.663], [3.37, 4.298, 9.008], [1.074, 7.456, 8.108], [0.328, 6.162, 5.342], [9.141, 1.09, 8.669], [9.542, 6.713, 6.22], [0.786, 10.091, 12.336], [3.537, 4.511, 7.436], [2.026, 3.431, 9.287], [2.194, 2.203, 16.323], [10.534, 4.329, 12.992], [3.166, 1.264, 7.827], [1.465, 8.93, 7.467], [0.709, 2.435, 11.304], [3.294, 8.134, 11.198], [2.218, 7.992, 5.142], [0.737, 1.872, 13.909], [7.882, 1.979, 13.908], [8.254, 5.712, 6.107], [1.345, 0.21, 9.638], [6.946, 0.243, 7.044], [0.942, 0.112, 13.825], [10.836, 8.519, 23.566], [3.833, 2.021, 21.998], [9.082, 4.425, 23.993], [9.085, 0.611, 22.478], [10.831, 2.024, 21.995], [5.584, 0.611, 22.481], [5.604, 5.044, 18.558], [9.089, 0.808, 20.365], [3.833, 7.269, 21.981], [2.084, 9.663, 23.998], [6.366, 9.766, 16.183], [9.088, 9.668, 23.999], [10.835, 4.742, 22.178], [7.335, 8.52, 23.57], [7.333, 9.996, 22.189], [2.086, 5.857, 22.461], [3.669, 3.483, 18.075], [9.096, 3.283, 19.937], [5.581, 9.667, 24.004], [1.944, 8.475, 19.588], [10.84, 7.27, 21.978], [3.835, 3.275, 23.579], [7.334, 3.278, 23.574], [9.082, 1.982, 23.95], [3.789, 2.076, 19.912], [10.833, 3.276, 23.577], [10.836, 9.996, 22.182], [2.114, 3.377, 20.176], [5.665, 10.197, 17.963], [9.103, 4.686, 18.493], [5.586, 1.98, 23.954], [3.963, 1.014, 18.048], [7.542, 7.401, 19.872], [2.084, 0.61, 22.477], [10.869, 2.046, 19.829], [2.054, 6.017, 20.374], [2.084, 7.221, 23.937], [10.907, 7.325, 19.896], [2.085, 4.419, 23.994], [2.06, 4.734, 18.766], [10.994, 3.467, 18.227], [4.49, 8.703, 18.478], [7.334, 4.743, 22.173], [9.087, 7.227, 23.932], [7.33, 2.022, 21.994], [3.836, 4.74, 22.18], [3.669, 7.512, 19.776], [9.085, 5.86, 22.459], [7.169, 0.569, 13.505], [5.586, 4.424, 23.995], [9.36, 8.547, 19.685], [3.834, 8.518, 23.569], [2.074, 0.903, 20.332], [8.838, 10.181, 18.602], [2.08, 1.976, 23.951], [5.634, 6.449, 20.206], [8.227, 7.934, 14.244], [7.306, 1.062, 18.248], [7.336, 7.273, 21.98], [3.688, 6.01, 18.425], [8.969, 9.216, 16.88], [7.018, 9.139, 19.067], [10.877, 6.018, 18.314], [7.207, 3.676, 18.343], [5.588, 7.226, 23.932], [10.406, 0.95, 18.081], [7.186, 2.292, 19.88], [3.834, 9.994, 22.185], [9.126, 6.045, 20.342], [5.528, 0.888, 20.296], [5.585, 5.859, 22.46], [8.211, 9.793, 15.176], [4.975, 2.259, 16.034], [10.203, 10.164, 14.774], [10.036, 6.436, 15.506], [10.376, 9.273, 10.667], [7.27, 0.544, 11.308], [9.123, 4.093, 16.526], [5.354, 7.084, 15.254], [6.875, 3.359, 16.153], [1.739, 6.069, 11.985], [10.529, 2.284, 16.365], [2.36, 10.323, 14.515], [4.125, 1.316, 13.664], [5.412, 3.475, 20.003], [5.731, 5.077, 16.586], [7.501, 6.158, 18.349], [1.824, 9.509, 16.787]]}, "run_times": ["melt and quench of 2 cells with the learned potential PET-MAD, 64 runs (160 atoms): 1,968 to 5,215 s each on 4 vCPUs (AMD EPYC, Intel Xeon).", "r²SCAN relaxation, 125 runs (160 atoms): 128 to 1,288 s each on 16 vCPUs (AMD EPYC, Intel Xeon).", "HSE06 single point, 4 runs (160 atoms): 514 to 918 s each on 16 vCPUs (AMD EPYC, Intel Xeon)."]}